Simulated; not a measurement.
{"formula": "Se", "space_group": "P3_121", "property": "large polarons", "method": {"name": "r²SCAN+rVV10, by Fröhlich's model and Feynman's solution of it, from the band masses, the Born charges and the vibrations at Γ, with the response to a field in r²SCAN", "program": "dft", "known_error": "In our tests on six simple semiconductors and halides, the electrons' coupling lay within 20% of the value that follows from measurements in five (listed by Devreese, arXiv:cond-mat/0004497) and was half of it in CuCl (whose measured phonon we took from memory), and holes, edges of d or f bands and compounds of Pb, Bi or Po weren't tested."}, "notes": ["Spin–orbit coupling is left out. Where the edge is made of the p, d or f levels of Se, it can change a mass severalfold, and the other values change with the mass.", "Masses are in electron masses, at the polar phonons' energy from each band edge, and α is the Fröhlich coupling. The model leaves out short-range forces, which can trap a carrier whatever its α.", "Here k is in the reciprocal vectors of the cell that is given."], "caution": "Some of these results are doubtful; see the notes after them.", "values": {"electron_frohlich_coupling": 0.123, "electron_polaron_binding_meV": 2.1, "electron_polaron_mass_m_e": 0.22, "hole_frohlich_coupling": 0.205, "hole_polaron_binding_meV": 3.5, "hole_polaron_mass_m_e": 0.41, "mean_longitudinal_polar_phonon_meV": 17}, "structure": {"cell": {"a": 4.299, "c": 5.036}, "sites": [["Se", "3a", 0.2282, 0, "1/3"]], "relaxed_in": "r²SCAN+rVV10", "starting_structure": "a measured one from the Crystallography Open Database"}, "ground_state": {"method": "r²SCAN+rVV10", "program": "dft", "energy_above_hull_meV_per_atom": 0, "magnetic_order": "none"}, "notes_on_the_results": {"notes": ["ε∞ is 10.68 and ε₀ is 11.8, and 1/ε∞ − 1/ε₀, as a mean over directions, is 0.00921. The longitudinal polar modes that screen most lie between 14 and 19 meV.", "Electrons, at H: the conductivity mass is 0.21, and α uses ⟨√m⟩² = 0.22. Summed over the polar modes, α is 0.12, and with a mean phonon of 17 meV the length √(ħ/2mω) is 31.8 Å. The polaron is bound by 2.1 meV, and its mass is 0.22.", "Holes, at a point near k = (0.42, 0.16, 0.5): the conductivity mass is 0.39, and α uses ⟨√m⟩² = 0.60. Summed over the polar modes, α is 0.20, and with a mean phonon of 17 meV the length √(ħ/2mω) is 19.2 Å. The polaron is bound by 3.5 meV, and its mass is 0.41. With the band's anisotropy, the coupling is taken to add to the polaron's mass as α = 0.31 would in a round band. By direction and band, the masses run from about 0.15 to 2.4 or more, so one mass stands for them only roughly.", "With so narrow a calculated gap, ε∞ and a light band's mass can be far off, and the polarons' values with them.", "The remaining notes are on the crystal's structure and ground state.", "At its size, the gap in r²SCAN+rVV10 is typically 20 to 40% too narrow, by our tests, and can be under half the real one."]}, "run_times": {"this_property": ["r²SCAN+rVV10 finite-difference Γ-point phonons with their ground state (3 atoms, 288 k-points): 37 s on 16 vCPUs (Intel Xeon).", "r²SCAN DFPT permittivity and Born charges with their ground state (3 atoms, 288 k-points, 1,120-point k-mesh for the field's response in a reduced basis): 3.6 min on 4 vCPUs (Intel Xeon).", "r²SCAN+rVV10 single point with band energies, 2 runs (3 atoms, 135 k-points): 5 s (bands at 70 k-points) and 18 s (bands at 197 k-points) on 4 vCPUs (Intel Xeon).", "Together these used 26 vCPU-minutes."]}}